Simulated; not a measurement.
{"formula": "Cs2RbOsO4", "space_group": "C2", "property": "magnetic ground state among collinear orders", "method": {"name": "r²SCAN", "program": "dft", "known_error": "On insulators without a U in our tests, it told rightly whether a magnet has a net moment or is an antiferromagnet in 124 of 135, missed measured ordered moments by 0.4 μB on average, and gave an order to 9 of 22 that really have none. Its competing phases and elements may have used any of our builds. Put on one zero, their energies agreed within 0.13 meV per atom in nine of ten, but about one magnetic run in fifty ended in another state."}, "notes": ["The moments are spins alone, and a site's is that within a sphere whose radius is about 0.4 of its atom's shortest bond. That holds only a third to three quarters of a 4d or 5d ion's spin.", "A label such as O2 counts that element's sites, in the structure's order.", "The values with spin–orbit coupling rest on a further run, with no atom moved and the spins started along c. All the others leave it out.", "The magnetic orders were compared without spin–orbit coupling, which is strong on Os, and can change which is lowest."], "caution": "Some of these results are doubtful; see the notes after them.", "values": {"magnetic_order": "ferromagnetic", "kind_of_order_is_decided_in_this_method": false, "net_moment_μB_per_formula_unit": 1.0, "magnetisation_T": 0.065, "site_moments_μB": {"Os": 0.33, "O2": 0.19}, "with_spin_orbit": {"sizes_of_spin_moments_μB": {"Os": 0.32, "O": {"from": 0.02, "to": 0.19}}, "net_spin_moment_μB_per_formula_unit": 0.97}, "without_it_on_the_same_k_points": {"sizes_of_spin_moments_μB": {"Os": 0.33, "O": {"from": 0.02, "to": 0.19}}, "net_spin_moment_μB_per_formula_unit": 1.0}, "list_of_orders_from_another_structure_or_filling": [{"order": "spins opposed in all of the Os–Os pairs at 6.10 Å and none at 6.25 Å", "energy_meV_per_magnetic_atom": -0.2}, {"order": "parallel spins", "energy_meV_per_magnetic_atom": 0}, {"order": "spins opposed in half of the Os–Os pairs at 6.10 Å and half at 6.25 Å", "energy_meV_per_magnetic_atom": 0.1}, {"order": "spins opposed in none of the Os–Os pairs at 6.10 Å and all at 6.25 Å", "energy_meV_per_magnetic_atom": 0.2}]}, "structure": {"cell": {"a": 9.339, "b": 7.857, "c": 6.731, "beta": 133.71}, "sites": [["Cs", "2a", 0, 0, 0], ["Cs", "2b", 0, 0.7409, 0.5], ["Rb", "2a", 0, 0.499, 0], ["Os", "2b", 0, 0.2522, 0.5], ["O", "4c", 0.1783, 0.2961, 0.4808], ["O", "4c", 0.2017, 0.2302, 0.8844]], "relaxed_in": "r²SCAN", "starting_structure": "a calculated one from the Alexandria database"}, "ground_state": {"method": "r²SCAN", "program": "dft", "energy_above_hull_meV_per_atom": 6}, "notes_on_the_results": {"notes": ["By their coarse meshes of k-points, the list's energies can be several meV off.", "The runs in the list of orders had another structure, spin state or filling of the orbitals than the ground state, so their energies don't measure the coupling of its spins.", "The lowest orders that were compared lie within 1 meV per magnetic atom of each other, so in this method the crystal would order only below about 10 K, if at all, unless other pairs of spins couple more strongly.", "The crystal's relaxation began in space group I-4 with 8 atoms in the primitive cell, and didn't keep that symmetry.", "The magnetic order is undecided, since the lowest states are too close to rank with confidence. One of them has opposed spins and no net moment, and the values are for another.", "No state is clearly lower than this one, of those found from 13 collinear starts. The list's distances and energies, per Os, are from rougher runs with fewer k-points, on one structure close to the final one. With the two compared states relaxed and with the full k-points, the best other state lies 0.2 meV per Os lower. That is so slight that parallel spins are shown by convention. In the rougher runs, an opposed order at −0.2 meV per Os has a gap in r²SCAN that is 0.13 eV wider than parallel spins'. The list leaves out further states, from +0.4 up.", "The starting structure's symmetry leaves electrons in a partly filled degenerate level, so strains that split it were tried too, and led to this state.", "Parallel spins gain 153 meV per Os on leaving the crystal's symmetry, under which the electrons share a degenerate level's orbitals equally. That comes from filling some of those orbitals rather than others, together with the distortion, and mostly from the filling if the atoms hardly move.", "Without a U, the gap in r²SCAN of a compound with moments on an open d shell can be several times too narrow."]}}